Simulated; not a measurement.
{"formula": "Ca2RuO4", "space_group": "Pbca", "property": "surface energy and band edges", "of": {"face": "(0 0 1)", "termination": "O, with Ca at 0.20 Å beneath it as cut"}, "method": {"name": "r²SCAN on a slab, with HSE06 for the band edges that are marked so", "program": "dft", "known_error": "Magnets with a gap are untested, and on ten faces of other crystals ionisation energies were on average 0.8 eV too low in r²SCAN and 0.4 eV off in HSE06, and up to 1.7 and 1.1 too low."}, "notes": ["The slab was started in the crystal's magnetic order, and no other was tried at the face.", "The moments are sizes, for each element's outermost atoms, however deep those lie. Each is within a sphere whose radius is about 0.4 of its atom's shortest bond, so a change in that bond at the face changes the value by that alone.", "The cut breaks 13.0 Ca–O (2.30 Å) bonds per nm², for the two new faces together.", "The slab's atoms weren't shaken in DFT, so any distortion that orders the orbitals at the face may have been missed. In our tests with a U on six faces whose ions have a choice of orbitals, shaking lowered two surface energies, by 12 and 23%.", "The slab is bare and stoichiometric. A learned potential (PET-OMat) chose its cut and starting positions, from which r²SCAN relaxed it, with its middle held. A reconstruction may have been missed.", "The remaining notes are on the crystal's structure and ground state.", "r²SCAN can choose the wrong magnetic order, or give one to a crystal that really has none."], "caution": "The crystal's structure or ground state is in some doubt; see the notes after the results.", "values": {"surface_energy_J_per_m2": 0.83, "ionisation_energy_eV": 2.65, "electron_affinity_eV": 2.09, "ionisation_energy_hse06_eV": 3.66, "electron_affinity_hse06_eV": 1.64, "gap_at_face_eV": 0.56, "tensile_surface_stress_averaged_over_directions_N_per_m": 0.7, "outer_atoms_move_out_from_slab_middle_A": {"O": -0.02}, "moment_within_spheres_of_topmost_atoms_μB": {"Ru": 1.07}, "their_moment_within_spheres_in_the_crystal_μB": {"Ru": 1.1}}, "structure": {"cell": {"a": 5.356, "b": 5.728, "c": 11.631}, "sites": [["Ca", "8c", -0.0004, 0.0675, 0.3532], ["Ru", "4a", 0, 0, 0], ["O", "8c", 0.0754, 0.0248, 0.8357], ["O", "8c", 0.1897, 0.1965, 0.5295]], "relaxed_in": "r²SCAN", "starting_structure": "a measured one from the Crystallography Open Database", "slab": {"atoms": 56, "thickness_A": 23.3, "surface_cell": {"a": 5.36, "b": 5.73, "gamma": 90.0}}}, "ground_state": {"method": "r²SCAN", "program": "dft", "energy_above_hull_meV_per_atom": 21, "magnetic_order": "antiferromagnetic"}, "notes_on_the_results": {"notes": ["The remaining notes are on the crystal's structure and ground state.", "Without a U, the gap in r²SCAN of a compound with moments on an open d shell can be several times too narrow.", "The ground state leaves out spin–orbit coupling, which is strong on Ru, and can change or remove the moments, and with them the order and any gap."]}, "run_times": {"this_property": ["The learned potential PET-OMat, first guess at the structure, which DFT may not use (28 atoms): 8 s on 4 vCPUs (Intel Xeon).", "The learned potential PET-OMat, screening and relaxations of candidate slabs, 4 runs: from 1.9 min (at most 96 atoms, 1 face) to 6.2 min (at most 200 atoms, 5 faces) on 16 vCPUs (AMD EPYC), summing to 15 min.", "r²SCAN relaxation in a fixed cell, 6 runs (spin-polarised, cell with vacuum): from 1.9 min (28 atoms, 20 k-points, 4 steps) to 27 min (56 atoms, 8 k-points, 9 steps) on 16 vCPUs (AMD EPYC), summing to 84 min.", "r²SCAN single point, 11 runs (spin-polarised): from 35 s (28 atoms, 108 k-points) to 12 min (84 atoms, 15 k-points, cell with vacuum) on 16 vCPUs (AMD EPYC), summing to 41 min.", "r²SCAN single point (28 atoms, 9 k-points, spin-polarised, cell with vacuum): 59 s on 4 vCPUs (AMD EPYC).", "r²SCAN single point with band energies, 5 runs (spin-polarised): from 24 s (28 atoms, 24 k-points, bands at 1 k-point) to 22 min (84 atoms, 18 k-points, bands at 22 k-points, cell with vacuum) on 16 vCPUs (AMD EPYC), summing to 46 min.", "HSE06 single point with band energies (28 atoms, 24 k-points, bands at 5 k-points, spin-polarised): 11 min on 16 vCPUs (AMD EPYC).", "HSE06 single point, 3 runs (spin-polarised, cell with vacuum): from 10 min (28 atoms, 9 k-points) to 67 min (56 atoms, 6 k-points) on 16 vCPUs (AMD EPYC), summing to 2.3 h.", "Together these used 89 vCPU-hours.", "These runs were for 3 cuts of its faces together."]}}